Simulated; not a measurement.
{"formula": "CdSe", "space_group": "Pm-3n", "property": "relaxed structure and formation energy", "method": {"name": "r²SCAN+rVV10", "program": "dft"}, "notes": ["A learned potential took the relaxation's first steps, and DFT finished it. No distortion of lower symmetry was looked for, except any that an order of spins or orbitals brings, so the crystal may be unstable against one.", "The hull is built from a list of measured and predicted phases of these elements, in the same method. Most of those were relaxed by a learned potential and then loosely by DFT, which in a few left the potential's cell as it was.", "The formation energy is relative to hcp Cd and trigonal Se.", "The gap in r²SCAN+rVV10 is typically 20 to 30% too narrow, by our tests."], "values": {"formation_energy_eV_per_atom": -0.588, "energy_above_hull_meV_per_atom": 139, "cohesive_energy_eV_per_atom": 2.6, "band_gap_eV": 1.17, "gap_is_direct": true, "least_direct_gap_eV": 1.17, "density_g_per_cm3": 4.5, "volume_Å3_per_atom": 35.35, "magnetic_order": "none", "dimensions_of_bonding": 3, "is_polar": false, "nearest_neighbours_Å": {"Cd–Se": 2.66}, "neighbours": {"Cd": "4 Se at 2.66 Å [CdSe₄ tetrahedron, angles 90 to 120°]", "Se": "4 Cd at 2.66 Å"}, "shortest_distances_of_other_pairs_Å": {"Cd–Cd": 3.76}, "lowest_mixture_of_other_formulas": [{"formula": "CdSe2", "space_group": "Pa-3", "share_of_atoms": 0.75, "formation_energy_eV_per_atom": -0.466, "structure_is_from": "the Materials Project"}, {"formula": "Cd", "share_of_atoms": 0.25}], "energy_above_that_mixture_meV_per_atom": -238}, "measured": ["Measured on CdSe (phase not stated): band gap 1.82 eV (13 K, direct).", "Measured on CdSe (hexagonal, P63mc): band gap 1.7 eV.", "Measured on CdSe (wurtzite, P63mc): band gap 1.75 eV (300 K).", "Measured on CdSe (hexagonal, P63mc): band gap 1.75 eV.", "Measured on CdSe (wurtzite, P63mc): band gap 1.73 eV (at Γ).", "Measured on CdSe (P63mc): band gap 1.7 eV (300 K).", "Measured on CdSe (P63mc): cohesive energy 2.51 eV per atom (heats of formation).", "Measured on CdSe (P63mc): cohesive energy 484 kJ/mol (heats of formation).", "Measured on CdSe (P63mc): cohesive energy 108.8 kcal/mol, or 2.359 eV per atom (atomization energy per formula unit).", "Measured on CdSe (hexagonal 6mm, P63mc): density 5684 kg/m³.", "Measured on CdSe (hexagonal, P63mc): density 5684 kg/m³ (single crystal, 298 K).", "Measured on CdSe (P63mc): density 5.74 g/cm³ (300 K).", "Measured on CdSe (α, P63mc): formation enthalpy -142.6 kJ/mol (298.15 K, Knudsen/torsion effusion).", "Measured on CdSe (α, P63mc): formation enthalpy -147.7 kJ/mol, or -0.7654 eV/atom (298.15 K, second-law evaluation, Knudsen effusion vapour pressure).", "Measured on CdSe (α, P63mc): formation enthalpy -147.7 kJ/mol (298.15 K, second-law evaluation, Knudsen effusion vapour pressure).", "Measured on CdSe (P63mc): volume 28.05 Å³/atom (diffraction)."], "structure": {"cell": {"a": 7.514}, "sites": [["Cd", "6c", 0.25, 0, 0.5], ["Se", "6d", 0.25, 0.5, 0]], "relaxed_in": "r²SCAN+rVV10", "before_relaxation": {"source": "a calculated one from the Alexandria database", "space_group": "Pm-3n", "cell": {"a": 7.62}, "sites": [["Cd", "6c", 0.25, 0, 0.5], ["Se", "6d", 0.25, 0.5, 0]]}}, "notes_on_the_results": {"notes": ["Through its 4 Se, Cd shares edges with 2 Cd, and corners with 8 Cd (Cd–Se–Cd 120°).", "The crystal lies 139 meV per atom above another structure of this formula, a measured one (COD 9016056) in space group P6_3mc. That structure has a formation energy of −0.726 eV per atom and 28.4 Å³ per atom, and is listed with 4 atoms in its primitive cell. On its own mesh of k-points, that structure's gap is 1.1 eV in r²SCAN+rVV10.", "No moments survive from a start with parallel spins.", "The band gap is direct, at Γ."], "on_the_method": {"known_error": "On compounds with a large volume per atom in our tests, it missed measured formation enthalpies by 0.06 eV per atom and volumes by 1.7% on average. Its competing phases and elements may have used any of our builds. Put on one zero, their energies agreed within 0.13 meV per atom in nine of ten, but about one magnetic run in fifty ended in another state."}}, "run_times": {"relaxation_and_ground_state": ["The learned potential PET-MAD, first guess at the structure, which DFT may not use (12 atoms): 10 s on 4 vCPUs (AMD EPYC).", "r²SCAN+rVV10 single point (12 atoms, 3×3×3 k-mesh, spin-polarised): 11 s on 4 vCPUs (AMD EPYC).", "r²SCAN+rVV10 relaxation (12 atoms, 3×3×3 k-mesh, 4 steps): 12 s on 4 vCPUs (AMD EPYC).", "r²SCAN+rVV10 relaxation (12 atoms, 5×5×5 k-mesh, 2 steps): 7 s on 16 vCPUs (AMD EPYC).", "r²SCAN+rVV10 single point with band energies, 3 runs (12 atoms, 3×3×3 k-mesh): from 9 s (bands at 2 k-points) to 15 s (bands at 14 k-points) on 4 vCPUs (AMD EPYC), summing to 38 s.", "Together these used 6.6 vCPU-minutes."]}}